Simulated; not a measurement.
{"formula": "HfTiSe4", "space_group": "P2/m", "property": "phonon spectrum", "method": {"name": "harmonic phonons by finite displacements in r²SCAN+rVV10", "program": "Our DFT code for the forces and phonopy 4.13 for the interpolation, with our own scripts for the force constants and sums", "known_error": "In our tests of r²SCAN, 11 of 136 crystals with a measured structure had an imaginary mode, and in 7 crystals whose lowest mode was at 20i to 73i cm⁻¹, VASP's lay within 9 cm⁻¹ of it."}, "notes": ["The force constants are from frozen waves at 8 distinct wavevectors, on a superlattice that is at least 7 Å across. The softest waves were calculated again with more k-points.", "The electrons are smeared by 0.15 eV, which weakens any anomaly that comes from the Fermi surface.", "The zone's boundary is listed only where a wave doubles the cell.", "In a metal an imaginary mode can depend on the functional: in our test on a compound without moments, one of about 70i cm⁻¹ in r²SCAN was a real 75 in PBEsol.", "The k-points can move a metal's low modes far: in our tests a denser mesh raised one by half in one metal, and made a large imaginary one real in another.", "The dispersion's lines are in the reciprocal axes of the conventional cell, and run from Γ up to the wave that doubles the primitive cell. A point with * is interpolated, which is least sure for the lowest branches, and can make a real mode imaginary. On a superlattice under 10 Å across, a low mode with * can be off by half or more, as one was in our test of HfVGe.", "A negative frequency is an imaginary one.", "Wavevectors q are in the reciprocal axes of the conventional cell.", "The values leave out spin–orbit coupling."], "caution": "Some of these results are doubtful; see the notes after them.", "values": {"has_imaginary_modes": true, "most_imaginary_frequency_cm-1": -35, "most_imaginary_at": "Γ", "highest_frequency_cm-1": 291, "optical_frequencies_at_gamma_cm-1": [-35, 70, 90, 93, 132, 137, 144, 144, 156, 175, 182, 192, 209, 252, 275], "frequencies_at_zone_boundary_cm-1": {"q = (1/2, 0, 0)": [-32, 24, 24, 43, 67, 89, 96, 131, 137, 140, 142, 156, 174, 183, 190, 207, 253, 284], "q = (1/2, 1/2, 1/2)": [-21, 55, 67, 81, 103, 116, 124, 135, 136, 150, 171, 178, 180, 183, 191, 208, 243, 268], "q = (0, 1/2, 1/2)": [-12, 60, 67, 81, 108, 119, 129, 134, 140, 148, 171, 178, 180, 183, 189, 206, 249, 277], "q = (0, 0, 1/2)": [39, 49, 55, 57, 78, 93, 112, 131, 137, 154, 158, 173, 183, 196, 199, 220, 245, 291], "q = (1/2, 0, 1/2)": [42, 56, 56, 61, 81, 89, 109, 132, 137, 155, 158, 175, 181, 197, 198, 215, 250, 282], "q = (1/2, 1/2, 0)": [57, 71, 90, 117, 123, 137, 140, 145, 153, 164, 173, 177, 184, 198, 199, 207, 238, 270], "q = (0, 1/2, 0)": [57, 73, 86, 119, 120, 140, 142, 146, 156, 167, 171, 177, 183, 196, 198, 209, 234, 278]}, "dispersion_cm-1": {"(ζ, 0, 0)": {"ζ = 0": [-35, 0, 0, 0, 70, 90, 93, 132, 137, 144, 144, 156, 175, 182, 192, 209, 252, 275], "ζ = 1/8*": [-35, 9, 9, 17, 70, 90, 94, 132, 137, 143, 144, 156, 175, 182, 191, 208, 253, 276], "ζ = 1/4*": [-33, 17, 17, 31, 69, 90, 95, 131, 137, 142, 143, 156, 174, 183, 191, 207, 254, 279], "ζ = 3/8*": [-32, 22, 23, 40, 68, 89, 96, 131, 137, 140, 143, 156, 174, 183, 190, 207, 253, 283], "ζ = 1/2": [-32, 24, 24, 43, 67, 89, 96, 131, 137, 140, 142, 156, 174, 183, 190, 207, 253, 284]}, "(0, ζ, 0)": {"ζ = 0": [-35, 0, 0, 0, 70, 90, 93, 132, 137, 144, 144, 156, 175, 182, 192, 209, 252, 275], "ζ = 1/8*": [25, 28, 55, 72, 74, 98, 104, 138, 141, 147, 150, 160, 177, 181, 193, 208, 249, 263], "ζ = 1/4*": [44, 52, 75, 98, 111, 121, 131, 142, 153, 153, 167, 170, 178, 183, 203, 221, 232, 243], "ζ = 3/8*": [54, 67, 81, 116, 120, 133, 145, 147, 155, 166, 172, 175, 178, 193, 203, 207, 236, 261], "ζ = 1/2": [57, 73, 86, 119, 120, 140, 142, 146, 156, 167, 171, 177, 183, 196, 198, 209, 234, 278]}, "(0, 0, ζ)": {"ζ = 0": [-35, 0, 0, 0, 70, 90, 93, 132, 137, 144, 144, 156, 175, 182, 192, 209, 252, 275], "ζ = 1/8*": [-26, 9, 18, 32, 70, 89, 105, 131, 137, 143, 150, 157, 177, 180, 192, 208, 254, 276], "ζ = 1/4*": [20, 24, 35, 61, 68, 86, 116, 131, 137, 148, 157, 166, 177, 184, 194, 208, 253, 282], "ζ = 3/8*": [32, 43, 49, 61, 81, 84, 115, 131, 137, 152, 158, 174, 180, 192, 198, 213, 248, 289], "ζ = 1/2": [39, 49, 55, 57, 78, 93, 112, 131, 137, 154, 158, 173, 183, 196, 199, 220, 245, 291]}}, "density_of_states": {"bin_width_cm-1": 20, "percent_of_modes": [0, 2, 7, 9, 5, 7, 13, 11, 14, 11, 7, 2, 7, 3, 0], "percent_imaginary": 0.2}, "mean_frequency_cm-1": null, "zero_point_energy_meV_per_atom": null, "vibrational_entropy_J_per_K_mol_atoms": null, "isochoric_heat_capacity_J_per_K_mol_atoms": null}, "structure": {"cell": {"a": 6.129, "b": 3.657, "c": 6.335, "beta": 90.04}, "sites": [["Hf", "1a", 0, 0, 0], ["Ti", "1f", 0, 0.5, 0.5], ["Se", "2m", 0.2472, 0, 0.3429], ["Se", "2n", 0.2543, 0.5, 0.8241]], "relaxed_in": "r²SCAN+rVV10", "starting_structure": "a calculated one from the Materials Project"}, "ground_state": {"method": "r²SCAN+rVV10", "program": "our DFT code", "energy_above_hull_meV_per_atom": 15, "magnetic_order": "none"}, "notes_on_the_results": {"notes": ["There are imaginary modes at 4 of the 8 wavevectors that were calculated. The lowest calculated mode is 35i cm⁻¹ at Γ. It has 76% of its kinetic energy on Ti and 21% on Se, and moves the atoms mostly along b. Ti moves furthest. So the crystal, as calculated, would distort at 0 K, unless zero-point motion prevents it. Heat can make such a structure stable, which harmonic phonons can't show.", "The sums over the modes don't count as values, since they need every mode to be real. With every imaginary mode, which is 0.2% of all, taken as a real one of the same size, the sums over the zone give a mean frequency of 147 cm⁻¹, a zero-point energy of 27.3 meV per atom, and at 298 K an entropy of 36.9 and a heat capacity of 23.8 J/(K·mol of atoms).", "It's calculated as a metal, without LO–TO splitting, so if the real crystal has a gap, the top of each band of modes may be too low.", "The remaining notes are on the crystal's structure and ground state.", "In r²SCAN+rVV10, a gap as narrow as this crystal's is often half the real one, or less.", "Spin–orbit coupling takes the ground state's density of states at the Fermi level from 0.00 to 0.05 per eV per atom."]}, "run_times": {"this_property": ["Our DFT code, r²SCAN+rVV10 single point, 96 runs: from 19 s (6 atoms, 640 k-points) to 2.2 min (12 atoms, 720 k-points) on 16 vCPUs, summing to 95 min.", "phonopy, phonon spectrum and thermal properties from given force constants (6 atoms): 2 s on 4 vCPUs (AMD EPYC).", "phonopy, phonon density of states from given force constants (6 atoms): 2 s on 4 vCPUs (AMD EPYC).", "phonopy, phonon dispersion from given force constants (6 atoms): 2 s on 4 vCPUs (AMD EPYC).", "Together these used 25 vCPU-hours."]}}